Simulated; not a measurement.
{"property": "core-level binding energies and their shifts (XPS)", "molecule": "Ge2H6", "molecule_name": "digermane", "structure_from": "One conformer of a single free molecule, which r²SCAN+rVV10 in our DFT code relaxed from the learned potential OrbMol's. Some such vapours are largely dimers, and some of these compounds may never have been made.", "definition": "A binding energy is the energy that takes one electron out of that atom's core shell, with the other electrons relaxed and the nuclei held, as in the main line of an X-ray photoelectron spectrum (XPS). It counts from the vacuum level. A shift is this line less the other, so that a positive one is a higher binding energy. Its initial-state part is the change in the depth of the shell's Kohn–Sham level without a hole, and its final-state part is the rest, which is negative where the hole is better screened. Satellites, multiplets and vibrations are left out.", "method": "Plane-wave PAW DFT in VASP 6.6.1, in r²SCAN, HSE06, RPBE and PBEsol, all on that one structure, with a cutoff of 450 eV, real-space projectors, Gaussian smearing of 0.05 eV and a cube 15 Å wide, with the Coulomb kernel cut off. The PAW files are Ge_d and H. Each energy is the difference of two self-consistent total energies, with and without the hole (ΔSCF). The hole is spherical and has no spin, and the rest of the core is frozen. The runs have no spin. The electron leaves the molecule. With a hole the bands' fillings are held, with few or no empty bands, so VASP's warnings of too few bands and of their order are expected. The energy is minimised until a step gains under 3 meV, or for at most 40 steps (twice, if those still gain over 30), in PBEsol from the ground state's orbitals, and then in each other functional from the last one's. That aims at the state which grows out of the ground state, though where the hole pulls an empty level down, electrons can drift into it. Ge's 3d shell is in the valence, so a hole in its 3p shell stands in for one in 3d. Charges are Bader's, from critic2, and count the hole's own. They're only a rough guide to a shift, since a hole makes its atom's basin swell, and the border between two atoms of one element moves easily.", "scale": "The calculation gives only differences, so each functional is made to match one measured line of each element, which no shift depends on: Ge 3d5/2 at 36.85 eV in GeH4 gas (our estimate from the unresolved doublet's 36.9 eV in Perry and Jolly, 1973, on a later calibration).", "known_errors": "Our lab check was on free molecules. r²SCAN missed 90 measured shifts between two gases or two atoms of one by 0.14 eV on average, or 7% of their mean size (HSE06 by 0.16 eV, RPBE by 0.21 eV and PBEsol by 0.17 eV), and by 0.8 at most, and had the right sign in 86 of the 86 of 0.2 eV or more. That met our own marks. On the molecules by which we chose the PAW files, r²SCAN's shifts differed on average from those of all-electron PySCF, whose whole core relaxes, by 0.04 eV for Ge (1%; 5 molecules; 0.10 eV in the final-state part alone). A line also depends on its structure: bonds 0.02 Å shorter moved one molecule's Hf 4f by 0.22 eV.", "second_code": "PySCF repeated the shifts on the same structures, also with a spherical hole that has no spin, but always in the line's own shell, and with the whole core relaxed. Its r²SCAN has all electrons, scalar relativity (X2C), and Dyall's triple-zeta basis, with its core functions on the hole's atom. That missed 84 of our check's measured shifts by 0.14 eV on average, or 7%, where VASP's r²SCAN missed them by 0.13.", "lines": [{"line": "Ge 3d5/2", "atom": "Ge1", "which_is": "Ge bonded to 3 H and Ge", "atoms_like_it_with_itself": 2, "bond_lengths_ang": {"H": [1.52, 1.52, 1.52], "Ge": [2.4]}, "binding_energy_eV": {"r²SCAN": 36.37, "HSE06": 36.38, "RPBE": 36.36, "PBEsol": 36.38}, "shifts": [{"from": "free GeH4's Ge bonded to 4 H", "eV": {"r²SCAN": -0.48, "HSE06": -0.47, "RPBE": -0.49, "PBEsol": -0.47}, "initial-state_part_in_r²SCAN_eV": 0.05, "final-state_part_in_r²SCAN_eV": -0.53}], "that_shift_in_PySCF": {"eV": {"r²SCAN": -0.48}}, "in_r²SCAN": {"bader_charge_without_and_with_the_hole_e": [0.93, 0.86]}}], "agreement_of_the_functionals": {"shifts_whose_sign_they_agree_on": 1, "shifts_whose_sign_they_disagree_on": 0, "their_mean_span": "0.02 eV, or 4% of the shifts' mean size"}, "structure": {"about": "In Å. The atoms with lines are numbered.", "atoms": ["Ge1 0.00 0.00 0.00", "Ge -1.23 -1.96 -0.61", "H -0.52 -2.72 -1.72", "H -2.63 -1.58 -1.10", "H -1.38 -2.89 0.59", "H 0.14 0.93 -1.20", "H 1.39 -0.38 0.49", "H -0.71 0.75 1.12"]}, "run_times": ["a molecule's ground state and core hole in PySCF, in r²SCAN (8 atoms): 73 s on 16 vCPUs (Intel Xeon)."]}